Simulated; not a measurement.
{"title": "First ligand exchange, on α-cristobalite SiO₂(101) with 4.9 single silanols per nm²: BCl₃ binds at O–H and loses Cl as HCl, helped by one NH₃ from the gas, which leaves bound to the hydrogen halide", "sort": "first ligand exchange", "process": "Steps of this sort occur in a precursor's half-cycle of atomic layer deposition. These molecules and this surface are one of many combinations that were calculated for comparison, and need not be a working process.", "equation": "O–H* + BCl₃ + NH₃ → O–BCl₂* + NH₃·HCl", "notation": "A star marks what is bound to the surface. Energies from the gas include the helping molecule's own adsorption.", "surface": "α-cristobalite SiO₂(101) with 4.9 single silanols per nm²", "molecules": ["BCl₃, boron trichloride", "NH₃, ammonia"], "series": [{"series": "on α-cristobalite SiO₂(101) with 4.9 single silanols per nm²: BCl₃ binds at O–H and loses Cl as HCl, with or without a helper, whose own adsorption counts in energies from the gas", "what_changes": "the helping molecule", "here": "one NH₃ from the gas, which leaves bound to the hydrogen halide"}], "method": {"slab": "The slab was cut from the bulk crystal, with two sheets of tetrahedra. Its lowest layers are held at the bulk's places, and their cut bonds are capped with H. Its top was annealed with the learned potential PET-MAD-S 1.6, and r²SCAN+rVV10 then chose among several forms. The cell has r²SCAN+rVV10's own lattice constants. For this record DFT relaxed all but the 40 held atoms of the slab's 112 (Si₃₂H₁₆O₆₄), in a periodic cell of 12.86 by 12.86 Å at 99° (1.63 nm²) that is 25 Å high. Any DFT that went into making the slab beforehand, as for its lattice constants, was done in our DFT code, another plane-wave PAW code.", "dft": "Plane-wave PAW DFT in VASP 6.6.1, with a cutoff of 500 eV, the Γ point alone, Gaussian smearing of 0.01 eV and a dipole correction. Each gas is one molecule in a box, at the same cutoff. The PAW datasets are VASP's B_GW, Cl_h, H_GW, N_GW_new, O_GW_new and Si, whose projectors are applied in real space on slabs. Structures were converged on r²SCAN+rVV10's own forces, to 0.03 eV/Å unless a doubt says otherwise, by our optimiser, in which a learned potential only chooses the next point. Each energy is then a single point from a fresh start, with its total moment held at a whole number. Where a closed shell on a slab had orbitals that polarise easily, or a narrow gap, a start with opposed moments was tried too, and a triplet if that won, if the gap was narrow or, in r²SCAN+rVV10, if one atom had filled and empty levels close together. A molecule with a small gap was tried at other total moments. Other methods began from r²SCAN+rVV10's moments, and on a slab kept an open shell's total. The lowest state is given, and that search can miss a lower one. The values in HSE06-D3(BJ), rev-vdW-DF2 and RPBE are such single points on r²SCAN+rVV10's structures, and not those methods' own minima or saddles. RPBE has no dispersion term, so can put a state that dispersion binds, as it does a large adsorbed molecule, far too high. Short launches in RPBE start each run, seed its spins, and print the charges of r²SCAN+rVV10's orbitals, which they then hold still. Their energies and forces, of which VASP can warn, aren't used.", "search": "Paths were searched with the potential PET-MAD (PET-MAD-S 1.6, learned from r²SCAN without spin), with D3(BJ) added. From 4 choices of reacting atoms it relaxed 261 poses with the bonds half made, tried to climb from 33 of them to saddles, and drove the bonds from 20 other starts, and found 30 paths, repeats included. A second learned potential made 157 further searches for saddles and relaxed 200 poses of the adsorbed gas. The path that is given began as the second potential's proposal. 3 of the lowest paths were then tried in DFT. The record gives one that runs downhill from the gas if there is one, and otherwise the lowest, preferring those without side reactions. Each saddle has a negative curvature in DFT, and was followed down on both sides. A lower path, or another reaction altogether, may exist. Any barrier between the gas and the path's start wasn't searched for in DFT.", "clusters": "A value “on a cluster” is the slab's in HSE06-D3(BJ), plus the named method's less HSE06-D3(BJ)'s on H11BCl3NO2Si2, which is cut from each structure around the reacting atoms, with H on its 6 cut bonds. A gas is its own cluster. Those runs are PySCF's, all-electron and scalar-relativistic (X2C), with density fitting and no counterpoise correction. The functionals are in x2c-TZVPPall with added diffuse functions, and the VV10 and rVV10 terms are evaluated on densities that were converged without them. CCSD(T) is on restricted Hartree–Fock orbitals in x2c-TZVPPall, with a frozen core, and without the empty natural orbitals that MP2 and HSE06 hardly fill. MP2 adds those orbitals and the step to x2c-QZVPPall with diffuse functions, without extrapolating. Whatever the cluster leaves out, such as most of a molecule's binding by dispersion, stays the hybrid's. As a test of the cut, the change from r²SCAN+rVV10 to HSE06-D3(BJ) in the reaction energy differs by 0.04 eV between cluster and slab, or 4% of that value. In six other cases, ωB97M-V's values on a cluster lay a mean 0.07 eV (6%) from its values on the whole slab in our DFT code, mostly binding more, and 0.19 eV (25%) for one adsorption.", "zero_point_terms": "They are harmonic, from the vibrations of 11 atoms at and around the reacting bonds, with all the others held. Each is for r²SCAN+rVV10's own states, and needn't suit a method whose value is between others. DFT's are from central differences of 0.03 Å, which soften the turning of an X–H, so that a free H₂'s or HF's reads up to about 200i cm⁻¹. "}, "known_errors": ["This sort of step missed our check against measurements. Against 4 measured apparent activation energies, of silanes with silica's OH and of water with Al–CH₃, with zero-point terms added, r²SCAN+rVV10 was off by 0.27 eV on average (31% of their mean size), and too low in 2. On the same structures the error was 0.26 eV (30%) in HSE06-D3(BJ), 0.28 eV (33%) in rev-vdW-DF2, 0.48 eV (56%) in RPBE. Of 5 differences over 0.3 eV between those cases, r²SCAN+rVV10 had the right sign in 3, and was off by 0.45 eV (55%) on average. One reference was measured in supercritical CO₂, and one is our slope through two measured rates. No barrier of a metal precursor, or on a nitride, was checked. As a rough test of energies, one molecule's ligand exchanges in r²SCAN+rVV10 released this share of a whole cycle's measured heat, which includes the film's condensation: 72% for Al₂O₃. These checks, and any counts of repeated searches, are from calculations in our DFT code, another code. On our DFT code's structures for 81 cases, VASP's barriers and energies differed from that code's by a mean 0.016 eV in r²SCAN+rVV10 (1.4% of their mean size), by 0.009 eV or less in HSE06-D3(BJ) and RPBE (under 1%), and by 0.031 eV in rev-vdW-DF2 (3%). In the 38 quickest of 64 cases that were repeated whole, r²SCAN+rVV10's values differed by a median 0.013 eV (1%). But three of those searches ended with another path or site, and had values up to fourfold, or 1.5 eV, apart.", "In 97 random steps of this kind, searched with one potential, a second search with twice the tries found a path more than 0.1 eV lower, or one with no barrier, in 16, where barriers averaged 0.9 eV. Three slower ones hadn't ended, and neither search can find a mechanism that wasn't among its routes.", "In our DFT code, a finer k-mesh moved barriers and reaction energies by under 0.01 eV on average (under 1%), and by 0.17 eV at most.", "Energies are electronic ones, extrapolated to no smearing, with no zero-point, thermal or entropy terms and no spin–orbit coupling. They hold for this slab and coverage, and the slab's size wasn't varied for this case."], "doubts": ["Some of these results are doubtful; see the notes after them."], "reacting_bonds": {"site_and_mechanism": "at an OH bonded to one Si, with that group's own hydrogen, with NH₃ taking the proton", "bonds_to_form": ["B113–O105"], "bonds_to_break": ["O105–H109", "B113–Cl115"], "pairs_that_the_search_drew_together": ["H109–N117", "H109–Cl115"]}, "outcome": "One saddle was found on the path. The path's largest rise is from the path's start to the products apart.", "values": [{"quantity": "barrier, for a later part of the step", "definition": "The energy of the saddle less that of the path's start.", "eV": {"r²SCAN+rVV10": 0.16, "CCSD(T) on a cluster": 0.22, "HSE06-D3(BJ)": 0.23, "rev-vdW-DF2": 0.2, "RPBE": 0.17, "ωB97M-V on a cluster": 0.19}, "agreement": "The slab's 3 methods with dispersion span 0.07 eV, or 44% of r²SCAN+rVV10's value.", "zero_point_term_to_add_eV": {"r²SCAN+rVV10": -0.01}}, {"quantity": "saddle's energy from the gas, for a later part of the step", "definition": "The energy of the saddle less that of the reactants apart. It's negative where the saddle lies below the gas's level.", "eV": {"r²SCAN+rVV10": -2.36, "CCSD(T) on a cluster": -2.19, "HSE06-D3(BJ)": -2.34, "rev-vdW-DF2": -2.19, "RPBE": -1.07, "ωB97M-V on a cluster": -2.29}, "agreement": "The slab's 3 methods with dispersion agree on the sign, and span 0.17 eV, or 7% of r²SCAN+rVV10's value. RPBE, without dispersion, has the same sign as r²SCAN+rVV10.", "zero_point_term_to_add_eV": {"r²SCAN+rVV10": 0.19}}, {"quantity": "reverse barrier, for a part of the step", "definition": "The energy of the saddle less that of the path's end.", "eV": {"r²SCAN+rVV10": 0.01, "CCSD(T) on a cluster": 0.01, "HSE06-D3(BJ)": 0.0, "rev-vdW-DF2": 0.0, "RPBE": -0.01, "ωB97M-V on a cluster": 0.01}, "agreement": "The slab's 3 methods with dispersion span 0.01 eV.", "zero_point_term_to_add_eV": {"r²SCAN+rVV10": 0.0}}, {"quantity": "largest rise", "definition": "Each method's own largest rise from one state to a later one, between the reactants and the products, among the states that it calculated. In r²SCAN+rVV10 it's from the path's start to the products apart.", "eV": {"r²SCAN+rVV10": 1.41, "CCSD(T) on a cluster": 1.39, "HSE06-D3(BJ)": 1.45, "rev-vdW-DF2": 1.36, "RPBE": 0.59, "ωB97M-V on a cluster": 1.43}, "agreement": "The slab's 3 methods with dispersion span 0.09 eV, or 6% of r²SCAN+rVV10's value.", "zero_point_term_to_add_eV": {"r²SCAN+rVV10": -0.2}}, {"quantity": "adsorption energy", "definition": "The energy of the adsorbed complex less that of the reactants apart. It's negative where the gas binds, before it reacts. Only places near the reacting sites were searched.", "eV": {"r²SCAN+rVV10": -1.4, "CCSD(T) on a cluster": -1.39, "HSE06-D3(BJ)": -1.43, "rev-vdW-DF2": -1.33, "RPBE": -0.07, "ωB97M-V on a cluster": -1.45}, "agreement": "The slab's 3 methods with dispersion agree on the sign, and span 0.10 eV, or 7% of r²SCAN+rVV10's value. RPBE, without dispersion, has the same sign as r²SCAN+rVV10.", "zero_point_term_to_add_eV": {"r²SCAN+rVV10": 0.14}}, {"quantity": "reaction energy", "definition": "The energy of the products apart less that of the reactants apart. It's negative where the step releases energy. The surface after was relaxed from this path's end, and may not be in its lowest form.", "eV": {"r²SCAN+rVV10": -1.11, "CCSD(T) on a cluster": -1.02, "HSE06-D3(BJ)": -1.12, "rev-vdW-DF2": -1.03, "RPBE": -0.65, "ωB97M-V on a cluster": -1.05}, "agreement": "The slab's 3 methods with dispersion agree on the sign, and span 0.09 eV, or 8% of r²SCAN+rVV10's value. RPBE, without dispersion, has the same sign as r²SCAN+rVV10.", "zero_point_term_to_add_eV": {"r²SCAN+rVV10": 0.0}}, {"quantity": "reaction energy to the lowest product found", "definition": "The same equation's energy, to the lowest product of a separate search over sites and conformers, which a learned potential proposed and DFT relaxed. No path to that product was calculated. This case's series take this value. Its route or site, before it relaxed: at an OH bonded to one Si, with that group's own hydrogen, with NH₃ taking the proton. In it O98 is bonded to B113 and Si74; B113 is bonded to O98, Cl114 and Cl116. It's the lower of the two in r²SCAN+rVV10, but in RPBE the product of the plain reaction energy lies lower.", "eV": {"r²SCAN+rVV10": -1.16, "HSE06-D3(BJ)": -1.16, "rev-vdW-DF2": -1.09, "RPBE": -0.6}, "agreement": "The slab's 3 methods with dispersion agree on the sign, and span 0.07 eV, or 6% of r²SCAN+rVV10's value. RPBE, without dispersion, has the same sign as r²SCAN+rVV10."}, {"quantity": "reaction energy before anything leaves", "definition": "The energy of the path's end less that of the reactants apart.", "eV": {"r²SCAN+rVV10": -2.36, "CCSD(T) on a cluster": -2.2, "HSE06-D3(BJ)": -2.34, "rev-vdW-DF2": -2.18, "RPBE": -1.06, "ωB97M-V on a cluster": -2.3}, "agreement": "The slab's 3 methods with dispersion agree on the sign, and span 0.18 eV, or 8% of r²SCAN+rVV10's value. RPBE, without dispersion, has the same sign as r²SCAN+rVV10.", "zero_point_term_to_add_eV": {"r²SCAN+rVV10": 0.2}}, {"quantity": "desorption energy of what leaves", "definition": "The energy of the products apart less that of the path's end. It includes the surface's relaxation afterwards, and no barrier to it was searched for.", "eV": {"r²SCAN+rVV10": 1.26, "CCSD(T) on a cluster": 1.18, "HSE06-D3(BJ)": 1.22, "rev-vdW-DF2": 1.16, "RPBE": 0.41, "ωB97M-V on a cluster": 1.25}, "agreement": "The slab's 3 methods with dispersion agree on the sign, and span 0.10 eV, or 8% of r²SCAN+rVV10's value. RPBE, without dispersion, has the same sign as r²SCAN+rVV10.", "zero_point_term_to_add_eV": {"r²SCAN+rVV10": -0.19}}], "notes": ["No rate is given, since the barrier or the vibrations that were calculated don't support one.", "HSE06-D3(BJ)'s exact exchange is on VASP's coarser grid (PRECFOCK = Fast). "], "states": {"about": "All of these are r²SCAN+rVV10's, unless a key names another method. An atom's number is its place in the cell, and a bonded neighbour is any atom within about 1.3 times the sum of the covalent radii, which at a saddle can be a mere contact. Energies count from the surface before the step, with any arriving gas far away. An imaginary wavenumber is from DFT's curvature along a direction that the optimiser's model gave, so its size is roughly a lower limit. Stiff vibrations are the harmonic ones above 1300 cm⁻¹, of the atoms around the reacting bonds alone. A slab's gap and edges are those of the whole thin slab at its k-points, surface states and underside included, so they aren't the material's own. Where a molecule has no bound empty level, its LUMO is a state of its box. The dipole is the whole cell's, and is positive where its positive end is on top. Bader's charges are from VASP's smooth valence density, in basins that critic2 found, and in tests lay up to 0.23 e from those of our DFT code (about 6% of Si's, and 10% of H's). ", "in_order": [{"state": "the surface before the step", "is": "a minimum", "lengths_Å": {"O105–H109": 0.96}, "stiff_vibrations_per_cm": [3772], "bonded_neighbours_Å": {"O105": "H109 0.96, Si81 1.63", "H109": "O105 0.96"}, "bader_charges_e": {"O105": -1.47, "H109": 0.68}, "gap_eV": {"r²SCAN+rVV10": 6.71, "HSE06-D3(BJ)": 7.75}, "band_edges_from_the_vacuum_eV": {"r²SCAN+rVV10": {"highest_filled": -8.31, "lowest_empty": -1.59}, "HSE06-D3(BJ)": {"highest_filled": -9.19, "lowest_empty": -1.44}}, "dipole_e_Å": -0.1}, {"state": "the first arriving gas", "is": "a molecule of BCl₃", "lengths_Å": {"B113–Cl115": 1.74}, "bonded_neighbours_Å": {"B113": "Cl114 1.74, Cl115 1.74, Cl116 1.74", "Cl115": "B113 1.74"}, "bader_charges_e": {"B113": 2.09, "Cl115": -0.7}, "homo_lumo_gap_eV": {"r²SCAN+rVV10": 5.67, "HSE06-D3(BJ)": 6.54}}, {"state": "the second arriving gas", "is": "a molecule of NH₃", "stiff_vibrations_per_cm": [1663, 1665, 3449, 3570, 3574], "bonded_neighbours_Å": {"N117": "H119 1.01, H118 1.01, H120 1.01"}, "bader_charges_e": {"N117": -1.23}, "homo_lumo_gap_eV": {"r²SCAN+rVV10": 6.21, "HSE06-D3(BJ)": 6.75}}, {"state": "the adsorbed complex", "is": "a minimum off the path, the lowest that was found with the gas whole, which may lie at another site", "energy_eV": -1.4, "lengths_Å": {"B113–Cl115": 1.85, "B113–O98": 1.56, "N117–H110": 1.49}, "stiff_vibrations_per_cm": [1637, 1656, 3413, 3523, 3567, 3717], "bonded_neighbours_Å": {"O98": "H102 1.03, B113 1.56, Si74 1.71", "H110": "O106 1.08", "B113": "O98 1.56, Cl116 1.81, Cl114 1.84, Cl115 1.85", "Cl115": "B113 1.85", "N117": "H119 1.01, H120 1.02, H118 1.02"}, "bader_charges_e": {"O98": -1.56, "H110": 0.65, "B113": 2.12, "Cl115": -0.71, "N117": -1.28, "sum over the atoms from the gas": 0.11}, "gap_eV": {"r²SCAN+rVV10": 5.76, "HSE06-D3(BJ)": 6.58}, "dipole_e_Å": -0.15, "other_bonds_since_the_reactants": "O98–B113 formed"}, {"state": "the path's start", "is": "a minimum", "energy_eV": -2.52, "lengths_Å": {"B113–O105": 1.4, "O105–H109": 2.76, "B113–Cl115": 2.01, "H109–N117": 1.04, "H109–Cl115": 3.03}, "bonded_neighbours_Å": {"O105": "B113 1.40, Si81 1.61", "H109": "N117 1.04", "B113": "O105 1.40, Cl116 1.82, Cl114 1.88, Cl115 2.01", "Cl115": "B113 2.01", "N117": "H120 1.02, H119 1.04, H118 1.04, H109 1.04"}, "bader_charges_e": {"O105": -1.63, "H109": 0.54, "B113": 2.13, "Cl115": -0.69, "N117": -1.32, "sum over the atoms from the gas": 0.31}, "gap_eV": {"r²SCAN+rVV10": 5.44, "HSE06-D3(BJ)": 6.22}, "dipole_e_Å": -0.32}, {"state": "the saddle", "is": "a saddle", "energy_eV": -2.36, "lengths_Å": {"B113–O105": 1.35, "O105–H109": 2.71, "B113–Cl115": 2.91, "H109–N117": 1.04, "H109–Cl115": 2.34}, "angles_deg": {"H109–O105–B113": 78, "Cl115–B113–O105": 89}, "bonded_neighbours_Å": {"O105": "B113 1.35, Si81 1.64", "H109": "N117 1.04", "B113": "O105 1.35, Cl116 1.75, Cl114 1.78", "Cl115": "none", "N117": "H120 1.02, H119 1.03, H109 1.04, H118 1.04"}, "bader_charges_e": {"O105": -1.62, "H109": 0.56, "B113": 2.2, "Cl115": -0.74, "N117": -1.32}, "gap_eV": {"r²SCAN+rVV10": 5.18, "HSE06-D3(BJ)": 5.92}, "dipole_e_Å": -0.22}, {"state": "the path's end", "is": "a minimum", "energy_eV": -2.36, "lengths_Å": {"B113–O105": 1.34, "O105–H109": 2.68, "B113–Cl115": 2.98, "H109–N117": 1.05, "H109–Cl115": 2.08}, "bonded_neighbours_Å": {"O105": "B113 1.34, Si81 1.64", "H109": "N117 1.05", "B113": "O105 1.34, Cl116 1.75, Cl114 1.78", "Cl115": "none", "N117": "H120 1.02, H118 1.03, H119 1.03, H109 1.05"}, "bader_charges_e": {"O105": -1.62, "H109": 0.56, "B113": 2.2, "Cl115": -0.74, "N117": -1.3}, "gap_eV": {"r²SCAN+rVV10": 5.27, "HSE06-D3(BJ)": 6.02}, "dipole_e_Å": -0.2}, {"state": "the surface after the step", "is": "a minimum", "lengths_Å": {"B113–O105": 1.33}, "stiff_vibrations_per_cm": [1387], "bonded_neighbours_Å": {"O105": "B113 1.33, Si81 1.64", "B113": "O105 1.33, Cl114 1.75, Cl116 1.78"}, "bader_charges_e": {"O105": -1.6, "B113": 2.2}, "gap_eV": {"r²SCAN+rVV10": 6.56, "HSE06-D3(BJ)": 7.43}, "band_edges_from_the_vacuum_eV": {"r²SCAN+rVV10": {"highest_filled": -8.15, "lowest_empty": -1.59}, "HSE06-D3(BJ)": {"highest_filled": -8.87, "lowest_empty": -1.43}}, "dipole_e_Å": -0.08}, {"state": "the leaving gas", "is": "a molecule of NH₄Cl", "lengths_Å": {"H109–N117": 1.58, "H109–Cl115": 1.38}, "stiff_vibrations_per_cm": [1652, 1654, 1738, 3456, 3583, 3587], "bonded_neighbours_Å": {"H109": "Cl115 1.38", "Cl115": "H109 1.38", "N117": "H119 1.01, H120 1.01, H118 1.01"}, "bader_charges_e": {"H109": 0.42, "Cl115": -0.55, "N117": -1.22}, "homo_lumo_gap_eV": {"r²SCAN+rVV10": 6.25, "HSE06-D3(BJ)": 6.59}}]}, "structures": {"about": "Positions in Å of the reacting groups and the atoms that hold them, with the vacuum along +z. The slab is periodic in its plane, so two bonded atoms may be printed a cell apart. The minima and saddles are r²SCAN+rVV10's.", "the path's start": "Si81 5.12 12.33 12.83; O105 4.84 11.75 14.31; H109 3.67 9.92 16.02; B113 4.67 12.40 15.54; Cl114 5.08 11.21 16.95; Cl115 2.72 12.79 15.81; Cl116 5.52 13.99 15.76; N117 3.12 9.29 15.40; H118 2.42 9.84 14.87; H119 3.80 8.84 14.76; H120 2.65 8.58 15.95", "the saddle": "Si81 5.18 12.32 12.78; O105 5.07 11.67 14.28; H109 3.17 10.42 15.76; B113 5.29 12.17 15.51; Cl114 5.43 11.02 16.86; Cl115 2.43 12.64 15.76; Cl116 5.71 13.84 15.83; N117 2.92 9.49 15.38; H118 2.09 9.68 14.79; H119 3.69 9.09 14.82; H120 2.69 8.86 16.14", "the path's end": "Si81 5.18 12.31 12.78; O105 5.10 11.62 14.26; H109 3.00 10.59 15.57; B113 5.40 12.05 15.50; Cl114 5.54 10.81 16.77; Cl115 2.48 12.60 15.77; Cl116 5.87 13.68 15.90; N117 2.93 9.56 15.37; H118 2.06 9.45 14.84; H119 3.73 9.22 14.81; H120 2.90 9.05 16.25"}, "notes_on_the_results": {"doubts": ["At the path's start O105–H109 parted already. No saddle was located for that, and one may lie higher.", "The barrier counts from the path's start, in which a bond has already changed, and which lies 1.12 eV below the whole adsorbed gas."]}, "run_times": ["search for the step's paths with the learned potential PET-MAD and D3(BJ) (120 atoms): 7,704 s on 16 vCPUs (AMD EPYC).", "first guesses at the step's saddles with the learned potential PET-MAD and D3(BJ) (120 atoms): 293 s on 16 vCPUs (Intel Xeon).", "searches for saddles and their ends with a learned potential, and not DFT, 3 runs (120 atoms): 12 to 141 s each on one shared H100.", "relaxations with a learned potential, and not DFT, 2 runs (114 to 120 atoms): 42 to 64 s each on one shared H100.", "checks of the proposed structures with the learned potential PET-MAD and D3(BJ), 2 runs (120 atoms): 65 to 480 s each on 8 vCPUs (AMD EPYC).", "search for the lowest product with the learned potential PET-MAD and D3(BJ) (120 atoms): 683 s on 16 vCPUs (AMD EPYC).", "single points of a molecule or a capped cluster in HSE06-D3(BJ), ωB97M-V, r²SCAN+rVV10, in a triple-zeta basis, in PySCF, 9 runs (4 to 20 atoms): 7 to 154 s each on 8 vCPUs (AMD EPYC, Intel Xeon).", "CCSD(T) of a molecule or a capped cluster in a triple-zeta basis, with MP2 in a quadruple-zeta one, in PySCF, 4 runs (4 to 12 atoms): 7 to 43 s each on 8 vCPUs (AMD EPYC, Intel Xeon).", "CCSD(T) of a molecule or a capped cluster in a triple-zeta basis, with MP2 in a quadruple-zeta one, in PySCF, 5 runs (14 to 20 atoms): 151 to 957 s each on 16 vCPUs (AMD EPYC, Intel Xeon)."]}